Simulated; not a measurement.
{"formula": "Cu10Sb3", "space_group": "P6_3/m", "property": "vacancy", "of": {"defect": "Cu vacancy", "site": ["Cu", "6h", 0.1652, 0.0492, 0.25], "charge": 0}, "method": {"name": "r²SCAN supercell, relaxed in a fixed cell", "program": "dft", "known_error": "In 25 pure metals the vacancy's energy was 0.3 eV from the measured one on average and up to 1.1 eV off; no alloy or metallic compound was checked, and of magnetic compounds only two oxides, whose O vacancies were 0.3 and 0.9 eV too high."}, "notes": ["It is in a supercell of 78 atoms that repeats every 10.0 Å.", "An element's sites are numbered in the order in which the structure lists them.", "The values leave out spin–orbit coupling."], "values": {"formation_energy_with_its_atom_put_in_its_element_eV": -0.27, "the_same_with_no_atom_moved_eV": -0.11, "element_as": "fcc Cu (space group Fm-3m)", "change_of_net_moment_muB": 0.0}, "structure": {"cell": {"a": 10.01, "c": 4.256}, "sites": [["Cu", "2c", "1/3", "2/3", 0.25], ["Cu", "6h", 0.0233, 0.4414, 0.25], ["Cu", "6h", 0.1652, 0.0492, 0.25], ["Cu", "6h", 0.5046, 0.2954, 0.25], ["Sb", "6h", 0.1067, 0.7432, 0.25]], "relaxed_in": "r²SCAN", "starting_structure": "a calculated one from the Materials Project"}, "ground_state": {"method": "r²SCAN", "program": "dft", "energy_above_hull_meV_per_atom": 86, "magnetic_order": "none"}, "notes_on_the_results": {"notes": ["Of the sites that DFT relaxed, the cheapest is Cu3. Since its energy is below zero, the perfect crystal would give up some Cu to the element.", "Relaxing moves the nearest atoms: 8 Cu by between 1.30 Å inwards and 0.31 Å outwards; 4 Sb by 0.05 Å inwards on average. The distances that shorten by 0.4 Å or more, to under 3.6 Å, are 2 Cu–Cu from 3.63 to 2.64 Å and 1 Cu–Sb from 4.71 to 3.46 Å.", "A learned potential (PET-OMat) gave DFT its first guesses. It also pushed the atoms around this vacancy to look for other minima, and the lowest that it reached in that way led DFT to the form that counts. Such a search can miss a still lower one. Also relaxed: Cu2, 0.02 eV higher (its largest move is Sb's 0.13 Å); Cu3 from its first guess, 0.06 eV higher (its largest move is Cu's 0.11 Å); Cu4, 0.44 eV higher (its largest move is Sb's 0.13 Å); Cu1, 0.45 eV higher. Part of that comparison is only on the relaxation's coarser k-points."]}, "run_times": {"this_property": ["The learned potential PET-OMat, relaxations of a supercell with a vacancy (77 atoms, 4 defect positions): 38 s on 16 vCPUs (Intel Xeon).", "r²SCAN relaxation in a fixed cell, 6 runs (3×3×3 k-mesh): from 1.7 min (77 atoms, 4 steps) to 4.9 min (77 atoms, 5 steps) on 16 vCPUs (Intel Xeon), summing to 20 min.", "r²SCAN single point, 17 runs (77 atoms): from 98 s (3×3×3 k-mesh, spin-polarised) to 19 min (180 k-points) on 16 vCPUs, summing to 96 min.", "r²SCAN single point, 2 runs (26 atoms): 19 s (81 k-points) and 65 s (540 k-points) on 4 vCPUs (AMD EPYC).", "Together these used 31 vCPU-hours.", "Its runs, timed or not, include those on the perfect crystal, but not any shared ones behind its element's energy."]}}